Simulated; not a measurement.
{"formula": "Sc5VN6", "space_group": "C2/m", "property": "Bader charges", "method": {"name": "r²SCAN, with Bader's analysis of the density", "program": "our DFT code", "known_error": "In our tests on over 100 crystals, our DFT code's and VASP's mean charges of an element differed by 0.01 e in the median, and by about 0.3 e at most, in perchlorates, where our DFT code's match a calculation with all the electrons."}, "notes": ["A Bader charge is not an oxidation state: in a salt it's usually smaller, and in an alloy it also counts how the atoms share the space.", "Our own script averages the atoms' charges, and gives any maximum of the density on a bond between two like atoms of a non-metal or metalloid to those atoms.", "Electrons between the atoms, as in an electride, count as an atom's unless the density has a maximum there.", "The remaining notes are on the crystal's structure and ground state.", "r²SCAN can give a metal moments that are too large, or that the real one lacks, and can choose the wrong order."], "structure": {"cell": {"a": 5.45, "b": 9.379, "c": 5.448, "beta": 109.95}, "sites": [["Sc", "2a", 0, 0, 0], ["Sc", "4g", 0, 0.3351, 0], ["Sc", "4h", 0, 0.1659, 0.5], ["V", "2d", 0, 0.5, 0.5], ["N", "4i", 0.2526, 0, 0.7501], ["N", "8j", 0.2425, 0.338, 0.743]], "relaxed_in": "r²SCAN", "starting_structure": "a calculated one from the Alexandria database"}, "values": {"mean_charges_e": {"Sc": 1.86, "V": 1.73, "N": -1.84}, "mean_basin_volumes_Å3": {"Sc": 8.5, "V": 8.5, "N": 13.3}}, "ground_state": {"method": "r²SCAN", "program": "our DFT code", "energy_above_hull_meV_per_atom": 36, "magnetic_order": "antiferromagnetic"}, "run_times": {"this_property": ["Our DFT code, r²SCAN single point with Bader charges (24 atoms, 400 k-points, spin-polarised): 2.3 min on 16 vCPUs (AMD EPYC)."]}}